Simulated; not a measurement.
{"formula": "NpP2O6F2", "space_group": "C2/m", "property": "electric field gradients and quadrupole couplings", "method": {"name": "r²SCAN+rVV10", "program": "dft", "known_error": "In our tests on 74 crystals, none a known magnet or with a U, 83 quadrupole couplings lay typically 10% from the measured ones, but small ones can be far off, and in four salts with nearly degenerate d orbitals Fe's Mössbauer splittings were mostly 1.6 to 3 times too large."}, "notes": ["The gradients are for atoms at rest. Vzz is the tensor's principal value of largest size. A coupling is the size of eQVzz/h, for the isotope's tabulated quadrupole moment Q (Stone, IAEA, INDC(NDS)-0833, 2021). A site's number counts its element's sites in the structure's order.", "Spin–orbit coupling is left out, which can move the gradients at and beside Np. In our tests it moved some heavy elements' by next to nothing, and Bi's in Bi₂Se₃ by over half.", "The gradients are those of the magnetic state, whose order, uneven filling of the orbitals or slight distortion can give a site a gradient or an asymmetry that the structure's symmetry forbids. Where it makes a site's atoms differ, the largest is given. An NQR line leaves out the hyperfine field of that order, which would split it.", "The remaining notes are on the crystal's structure and ground state.", "A partly filled 5f shell has several states in r²SCAN, and a calculation can end in one that is up to 0.1 eV per atom above the lowest, with another gap and another ranking of the magnetic orders. An order of the 5f electrons can distort a crystal far more here than it really does: in our tests it strained a cubic one by 3.5%.", "The ground state's moments on neptunium are the spins alone, without the orbital moments that spin–orbit coupling brings. The real moments on neptunium, and their order, may be quite different, or they may vanish.", "r²SCAN puts the filled 5f levels of neptunium too high and the empty ones too low, so the real gap may be much wider than r²SCAN's, as it was by 1.5 to 2 eV in our tests of three dioxides.", "With spin–orbit coupling a gap in r²SCAN+rVV10 is usually too narrow, so it needn't be nearer the real one than the gap without.", "r²SCAN+rVV10 can choose the wrong magnetic order, or give one to a crystal that really has none."], "values": {"sites": {"Np": {"Vzz_1e21_V_per_m2": null}, "P": {"Vzz_1e21_V_per_m2": 5.73, "asymmetry": 0.0}, "O1": {"Vzz_1e21_V_per_m2": 9.2, "asymmetry": 0.25, "Vzz_axis": "towards a neighbouring P", "isotope": "17O", "quadrupole_coupling_size_MHz": 5.69, "highest_NQR_line_MHz": 1.69}, "O2": {"Vzz_1e21_V_per_m2": 9.56, "asymmetry": 0.1, "Vzz_axis": "towards a neighbouring P", "isotope": "17O", "quadrupole_coupling_size_MHz": 5.92, "highest_NQR_line_MHz": 1.77}, "F": {"Vzz_1e21_V_per_m2": 17.3, "asymmetry": 0.03}}}, "structure": {"cell": {"a": 9.867, "b": 5.745, "c": 5.333, "beta": 90.56}, "sites": [["Np", "2a", 0, 0, 0], ["P", "4i", 0.3259, 0, 0.3003], ["O", "4i", 0.173, 0, 0.2721], ["O", "8j", 0.1092, 0.2795, 0.7955], ["F", "4i", 0.3523, 0, 0.5881]], "relaxed_in": "r²SCAN+rVV10", "starting_structure": "a calculated one, made by putting other elements into a structure from the Materials Project or the Crystallography Open Database and relaxing it with the learned potential PET-OMat"}, "ground_state": {"method": "r²SCAN+rVV10", "program": "dft", "energy_above_hull_meV_per_atom": 0, "magnetic_order": "antiferromagnetic"}, "notes_on_the_results": {"notes": ["In 10²¹ V/m², Vzz comes out as +24.3 (asymmetry 0.08) at Np. That isn't given as a value, since the f shell may be partly filled, and this calculation can't be relied on for which of its orbitals are filled.", "By Löwdin's projections, O1's p orbital along the axis of Vzz holds 1.52 electrons, and the two across it 1.75 each on average; O2's p orbital along the axis of Vzz holds 1.52 electrons, and the two across it 1.76 each on average. These counts move charge from anions to cations, so they compare only between sites with like neighbours, and to about 0.03 electron. In our tests such counts followed large changes of a gradient, but not always those of about 10%.", "The remaining notes are on the crystal's structure and ground state.", "The crystal's relaxation began in space group P-3m1 with 11 atoms in the primitive cell, and didn't keep that symmetry."]}, "run_times": {"this_property": ["r²SCAN+rVV10 single point with electric field gradients (22 atoms, 128 k-points, spin-polarised): 2.8 min on 16 vCPUs (Intel Xeon).", "r²SCAN+rVV10 single point (22 atoms, 128 k-points, spin-polarised): 2.6 min on 16 vCPUs (Intel Xeon).", "Together these used 86 vCPU-minutes."]}}